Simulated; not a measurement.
{"formula": "C38H8F20Mo2N2O8", "space_group": "P-1", "property": "band gap", "method": {"name": "HSE06, without phonons or spin–orbit coupling, but for the values that name the coupling", "program": "dft", "known_error": "We have no test on such crystals, and in our tests on other compounds of early transition metals HSE06 was usually wider than the measured gap, mostly an edge of absorption, by 0.4 to 1.0 eV."}, "notes": ["HSE06's band edges were sought on its k-mesh, at points where the ground state's bands lie at or near their edges, and where its own levels pointed to a narrower gap. So a place that symmetry doesn't fix is usually taken from those bands, and is only rough.", "Coordinates of k are in the reciprocal axes of the conventional cell."], "values": {"band_gap_eV": 1.93, "gap_type": "indirect, but nearly direct", "valence_top_at": "zone-boundary point k = (0, 0, 0.5)", "conduction_bottom_at": "zone-boundary point k = (0.5, 0, −0.5)", "least_direct_gap_eV": 1.94, "least_direct_gap_at": "near k = (0.34, −0.18, 0.44)", "band_gap_with_spin_orbit_eV": 1.93}, "structure": {"cell": {"a": 8.714, "b": 9.53, "c": 11.055, "alpha": 99.99, "beta": 93.49, "gamma": 101.09}, "sites": [["N", "2i", 0.2465, 0.2514, 0.0164], ["H", "2i", 0.0769, 0.0843, 0.9149], ["H", "2i", 0.242, 0.902, 0.8999], ["H", "2i", 0.3834, 0.7614, 0.8947], ["H", "2i", 0.4322, 0.4048, 0.1133], ["Mo", "2i", 0.0515, 0.4138, 0.0205], ["C", "2i", 0.0531, 0.3301, 0.5649], ["C", "2i", 0.0799, 0.2945, 0.4423], ["C", "2i", 0.1097, 0.4829, 0.7751], ["C", "2i", 0.143, 0.4516, 0.6434], ["C", "2i", 0.1973, 0.1136, 0.9573], ["C", "2i", 0.2017, 0.3815, 0.3973], ["C", "2i", 0.2388, 0.7009, 0.1332], ["C", "2i", 0.2623, 0.5377, 0.596], ["C", "2i", 0.2927, 0.504, 0.4739], ["C", "2i", 0.2918, 0.0116, 0.9485], ["C", "2i", 0.3234, 0.9463, 0.2688], ["C", "2i", 0.3562, 0.8111, 0.2183], ["C", "2i", 0.3953, 0.2921, 0.0671], ["C", "2i", 0.3832, 0.107, 0.6699], ["C", "2i", 0.4198, 0.9745, 0.6212], ["C", "2i", 0.4323, 0.0509, 0.3493], ["C", "2i", 0.447, 0.0522, 0.0029], ["C", "2i", 0.4979, 0.1974, 0.0624], ["C", "2i", 0.5051, 0.7871, 0.2528], ["O", "2i", 0.0429, 0.5886, 0.8097], ["O", "2i", 0.1322, 0.7444, 0.074], ["O", "2i", 0.1427, 0.3991, 0.8444], ["O", "2i", 0.2437, 0.5667, 0.1211], ["F", "2i", -0.0063, 0.1771, 0.3687], ["F", "2i", 0.0616, 0.7552, 0.3911], ["F", "2i", 0.184, 0.9783, 0.2463], ["F", "2i", 0.2355, 0.3446, 0.2827], ["F", "2i", 0.2409, 0.1307, 0.6421], ["F", "2i", 0.3157, 0.8744, 0.5436], ["F", "2i", 0.3547, 0.6521, 0.6707], ["F", "2i", 0.3929, 0.1732, 0.4033], ["F", "2i", 0.4122, 0.5838, 0.4304], ["F", "2i", 0.4529, 0.337, 0.7917]], "relaxed_in": "r²SCAN+rVV10", "starting_structure": "a measured one from the Crystallography Open Database"}, "ground_state": {"method": "r²SCAN+rVV10", "program": "dft", "energy_above_hull_meV_per_atom": 365, "band_gap_eV": 1.35, "magnetic_order": "none"}, "notes_on_the_results": {"notes": ["Spin–orbit coupling doesn't change the gap in r²SCAN on this structure, and so is taken not to change HSE06's.", "The remaining notes are on the crystal's structure and ground state.", "Its volume ends 7% smaller than in the measured structure from which it began. The calculation leaves out thermal and zero-point expansion."]}, "run_times": {"this_property": ["HSE06 single point with band energies (78 atoms, 8 k-points, bands at 5 k-points): 59 s on 32 vCPUs (AMD EPYC).", "r²SCAN single point, 2 runs (78 atoms): 15 s (12 k-points) and 32 s (48 k-points) on 16 vCPUs (AMD EPYC).", "r²SCAN single point with band energies, 2 runs (78 atoms, 12 k-points): 22 s (bands at 30 k-points) and 25 s (bands at 36 k-points) on 16 vCPUs (AMD EPYC).", "r²SCAN+SOC single point with band energies (78 atoms, 12 k-points, with a search for the band edges over many further k-points): 61 s on 16 vCPUs (AMD EPYC).", "Together these used 73 vCPU-minutes.", "Of these, the runs added for a study of the band edges with spin–orbit coupling (methods run: r²SCAN, r²SCAN+SOC) used 41 vCPU-minutes.", "A calculation may also rest on runs that weren't added for it."]}}